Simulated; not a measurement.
{"material": "amorphous Zr₀.₆Tm₀.₄O₁.₈ on InP", "family": "amorphous insulators on silicon, germanium and other cubic channels", "design": {"channel": "InP", "host": "Zr", "guest": "Tm", "share": 0.4, "nitrogen": 0}, "what": "one cell of amorphous Zr₀.₆Tm₀.₄O₁.₈", "formula": "Tm14Zr21O63", "method": "Quenched from the melt with the learned potential PET-MAD, which also gave the vibrations, and relaxed with its cell in r²SCAN (our DFT code). The gap with vibrations is from one snapshot, so its difference from the gap at rest is noisy. A gap is at Γ. It passes over one filled level for every 20 anions, and up to as many empty ones that are spread over fewer than ten atoms. The optical permittivity is from r²SCAN in VASP.", "check_against_measurements": {"summary": "This method failed its check, against internal photoemission from one group on 12 channels and photoemission from seven groups on silicon. Between channels, a change in the insulator's conduction edge over the channel's valence edge was 0.68 eV off (root mean square), where 0.5 was allowed and predicting no change gives 0.70. A change of insulator was 0.69 eV off for electrons, against 0.64, and 0.87 for holes, against 0.92. Without silica, both were about twice as far off as predicting no change. Against internal photoemission, the conduction edges of insulators other than silica lay 0.5 eV too low on silicon, on average, and 0.5 eV too high on germanium. Barriers for holes were 0.7 eV too high on average, and Al₂O₃'s and HfO₂'s on silicon 0.9 to 2.3 eV too high. Nine of the alloy channels weren't compared, SiGe among them. The channel's gap, which the barrier for electrons subtracts, is unchecked, as are the density, the permittivity and the bonds.", "properties": {}}, "known_limit": "Where our DFT code holds a lanthanide's 4f shell in the core, it uses pslibrary's PAW files with an added f projector. That projector was set by agreement with VASP, so a repeat in VASP isn't wholly independent.", "caveats": ["The learned potential treated Tm as Lu. DFT has Tm with its 4f shell in the core, so the edges leave out any 4f levels.", "By our own rule, a cell is partly crystallised if its cations' strongest Bragg peak is over half a perfect crystal's. Glassy ones have 0.15 to 0.4 of it, and some lie between.", "The hybrid's gaps of these glasses can miss those of real films by about 2 eV either way. Silica's is 9.9 eV against a measured 8.9 (Afanas'ev and Stesmans, 2000)."], "quench_ps": 14.1, "partly_crystallised": false, "density_g_cm3": 6.649, "optical_permittivity_zz": 4.12, "gap_ev": {"r2scan": 4.411, "hse06": 5.489, "dielectric_dependent_pbe0": 6.187, "dielectric_dependent_pbe0_with_vibrations": 5.987}, "cations": {"Tm": {"anions_around": 6.857, "median_bond_angstrom": 2.265}, "Zr": {"anions_around": 6.571, "median_bond_angstrom": 2.13}}, "largest_force_left_ev_angstrom": 0.047, "structure_from_learned_potential": {"lattice_angstrom": [[10.985, 0.0, 0.0], [0.0, 10.985, 0.0], [0.0, 0.0, 10.985]], "sites_fractional": [["O", 0.3607, 0.3353, 0.6224], ["O", 0.3567, 0.8973, 0.2997], ["O", 0.4646, 0.1542, 0.1764], ["O", 0.3633, 0.3469, 0.8763], ["Tm", 0.3773, 0.7955, 0.0885], ["Zr", 0.8668, 0.1058, 0.0711], ["O", 0.6028, 0.2005, 0.6569], ["Tm", 0.3493, 0.5346, 0.2906], ["Zr", 0.2525, 0.2907, 0.4488], ["O", 0.9574, 0.2826, 0.0412], ["O", 0.911, 0.1589, 0.5146], ["Tm", 0.044, 0.0699, 0.4066], ["O", 0.0193, 0.8428, 0.9574], ["O", 0.5824, 0.8908, 0.2019], ["O", 0.0231, 0.3099, 0.7505], ["Tm", 0.0053, 0.5793, 0.6295], ["O", 0.0743, 0.0503, 0.0709], ["O", 0.9442, 0.1604, 0.2554], ["Tm", 0.8691, 0.3037, 0.3902], ["Zr", 0.0149, 0.8265, 0.1489], ["O", 0.3928, 0.1339, 0.4884], ["O", 0.7954, 0.7818, 0.8959], ["Zr", 0.5861, 0.2853, 0.2139], ["O", 0.4256, 0.36, 0.3741], ["Zr", 0.6901, 0.8559, 0.0586], ["Zr", 0.1726, 0.9573, 0.9285], ["Zr", 0.5504, 0.5645, 0.0631], ["O", 0.5362, 0.7756, 0.9657], ["Tm", 0.2355, 0.0162, 0.195], ["O", 0.8542, 0.9226, 0.1419], ["O", 0.1484, 0.4518, 0.9084], ["O", 0.1953, 0.1622, 0.3149], ["O", 0.5542, 0.184, 0.8932], ["Tm", 0.3918, 0.1644, 0.9811], ["Zr", 0.2765, 0.4227, 0.0331], ["Zr", 0.9418, 0.8418, 0.7877], ["Zr", 0.8395, 0.535, 0.1254], ["O", 0.8276, 0.9775, 0.6906], ["Zr", 0.4601, 0.804, 0.7833], ["O", 0.0764, 0.9746, 0.7649], ["O", 0.1654, 0.2036, 0.5974], ["Zr", 0.7404, 0.626, 0.8187], ["Zr", 0.0685, 0.5402, 0.3417], ["Tm", 0.5457, 0.7614, 0.3591], ["Zr", 0.0787, 0.2772, 0.1887], ["O", 0.7152, 0.017, 0.9756], ["O", 0.2336, 0.4769, 0.4426], ["O", 0.864, 0.5199, 0.9467], ["O", 0.2942, 0.8166, 0.8823], ["O", 0.8467, 0.7341, 0.659], ["O", 0.3724, 0.8893, 0.6467], ["O", 0.4502, 0.4131, 0.1258], ["O", 0.6886, 0.6865, 0.4612], ["O", 0.69, 0.3894, 0.4218], ["O", 0.3443, 0.5998, 0.0141], ["Zr", 0.6983, 0.855, 0.6131], ["Tm", 0.9795, 0.1271, 0.6905], ["O", 0.0631, 0.7067, 0.7607], ["O", 0.0726, 0.3327, 0.3838], ["Zr", 0.6934, 0.1031, 0.8087], ["O", 0.7385, 0.3022, 0.8183], ["O", 0.2713, 0.112, 0.8123], ["O", 0.7116, 0.6707, 0.1038], ["O", 0.5971, 0.9429, 0.7461], ["O", 0.3836, 0.6408, 0.744], ["O", 0.7292, 0.2048, 0.1402], ["O", 0.3943, 0.6679, 0.4438], ["O", 0.1909, 0.8394, 0.0993], ["O", 0.1897, 0.5006, 0.6823], ["O", 0.602, 0.522, 0.889], ["O", 0.619, 0.1839, 0.3697], ["O", 0.4769, 0.6596, 0.2057], ["O", 0.6141, 0.7101, 0.7042], ["O", 0.1998, 0.6614, 0.2771], ["O", 0.167, 0.9673, 0.5221], ["O", 0.9364, 0.4229, 0.2352], ["Tm", 0.3713, 0.5356, 0.5865], ["Zr", 0.5422, 0.2825, 0.5098], ["O", 0.6759, 0.4491, 0.1504], ["O", 0.3385, 0.9914, 0.0306], ["O", 0.958, 0.6589, 0.204], ["O", 0.0847, 0.9118, 0.2997], ["Tm", 0.2198, 0.6335, 0.8445], ["O", 0.5644, 0.4565, 0.609], ["Zr", 0.7294, 0.5301, 0.5341], ["Tm", 0.5063, 0.0315, 0.3336], ["Zr", 0.8995, 0.3444, 0.878], ["Tm", 0.2206, 0.7954, 0.4188], ["O", 0.8222, 0.5067, 0.7037], ["O", 0.6023, 0.9162, 0.4688], ["O", 0.9059, 0.4931, 0.4727], ["O", 0.0763, 0.6704, 0.4777], ["Tm", 0.5504, 0.3529, 0.7891], ["O", 0.1834, 0.4421, 0.1971], ["O", 0.8826, 0.1375, 0.872], ["Zr", 0.2918, 0.0471, 0.6267], ["Zr", 0.2147, 0.3317, 0.7526], ["O", 0.2312, 0.2438, 0.075]]}, "structure_after_r2scan": {"lattice_angstrom": [[10.916, 0.041, -0.102], [0.041, 10.96, 0.128], [-0.102, 0.128, 11.043]], "sites_fractional": [["O", 0.3634, 0.3299, 0.6316], ["O", 0.3579, 0.8991, 0.2972], ["O", 0.4777, 0.1611, 0.1747], ["O", 0.3684, 0.3498, 0.8846], ["Tm", 0.3774, 0.7996, 0.0899], ["Zr", 0.8636, 0.1134, 0.0745], ["O", 0.6442, 0.2181, 0.655], ["Tm", 0.3479, 0.5352, 0.2903], ["Zr", 0.2516, 0.2897, 0.4493], ["O", 0.9563, 0.2849, 0.0373], ["O", 0.9098, 0.1561, 0.5071], ["Tm", 0.0508, 0.0726, 0.4089], ["O", 0.0198, 0.8381, 0.9554], ["O", 0.5839, 0.8914, 0.1997], ["O", 0.0212, 0.3144, 0.7463], ["Tm", 0.0064, 0.5669, 0.6313], ["O", 0.0694, 0.0491, 0.064], ["O", 0.9535, 0.1564, 0.2507], ["Tm", 0.8615, 0.2961, 0.3778], ["Zr", 0.0167, 0.827, 0.1492], ["O", 0.3972, 0.1345, 0.4982], ["O", 0.7908, 0.7841, 0.8912], ["Zr", 0.5896, 0.2976, 0.2271], ["O", 0.4248, 0.3597, 0.377], ["Zr", 0.6905, 0.8604, 0.057], ["Zr", 0.1696, 0.9588, 0.927], ["Zr", 0.5501, 0.5691, 0.0612], ["O", 0.5345, 0.7791, 0.9682], ["Tm", 0.2318, 0.0221, 0.1905], ["O", 0.8553, 0.9238, 0.1376], ["O", 0.1512, 0.4497, 0.9082], ["O", 0.2042, 0.1634, 0.3164], ["O", 0.5274, 0.1629, 0.8503], ["Tm", 0.4007, 0.1667, 0.9862], ["Zr", 0.2783, 0.4229, 0.0362], ["Zr", 0.9435, 0.8365, 0.7865], ["Zr", 0.8412, 0.5378, 0.1205], ["O", 0.8312, 0.9713, 0.6853], ["Zr", 0.462, 0.803, 0.7854], ["O", 0.0777, 0.9702, 0.7599], ["O", 0.1606, 0.1997, 0.5899], ["Zr", 0.7415, 0.6251, 0.8163], ["Zr", 0.0651, 0.539, 0.3424], ["Tm", 0.5464, 0.7591, 0.3577], ["Zr", 0.0797, 0.2811, 0.1876], ["O", 0.7092, 0.0321, 0.9833], ["O", 0.2318, 0.4755, 0.4433], ["O", 0.8663, 0.5231, 0.9434], ["O", 0.2936, 0.8192, 0.8826], ["O", 0.8434, 0.7226, 0.6645], ["O", 0.378, 0.8963, 0.6522], ["O", 0.4518, 0.4172, 0.1314], ["O", 0.6908, 0.6815, 0.4628], ["O", 0.6813, 0.3923, 0.409], ["O", 0.3423, 0.6016, 0.016], ["Zr", 0.6995, 0.8514, 0.6122], ["Tm", 0.9782, 0.1279, 0.6863], ["O", 0.0613, 0.7001, 0.7571], ["O", 0.0712, 0.3272, 0.3806], ["Zr", 0.6908, 0.0982, 0.8036], ["O", 0.7184, 0.3015, 0.8745], ["O", 0.2549, 0.1262, 0.8136], ["O", 0.7123, 0.6742, 0.103], ["O", 0.6035, 0.939, 0.7452], ["O", 0.3816, 0.6443, 0.7407], ["O", 0.7396, 0.2131, 0.1677], ["O", 0.3929, 0.6679, 0.4423], ["O", 0.1908, 0.8436, 0.0991], ["O", 0.1936, 0.4989, 0.6835], ["O", 0.5974, 0.5291, 0.8884], ["O", 0.6196, 0.1819, 0.3802], ["O", 0.4777, 0.6592, 0.206], ["O", 0.6106, 0.7103, 0.7034], ["O", 0.1952, 0.6626, 0.2773], ["O", 0.1737, 0.963, 0.5218], ["O", 0.9362, 0.4219, 0.2322], ["Tm", 0.37, 0.5343, 0.5876], ["Zr", 0.5418, 0.2768, 0.5145], ["O", 0.6785, 0.4525, 0.1474], ["O", 0.3376, 0.9955, 0.0298], ["O", 0.9574, 0.6585, 0.2043], ["O", 0.0858, 0.914, 0.2983], ["Tm", 0.2217, 0.6339, 0.8435], ["O", 0.5627, 0.4547, 0.6067], ["Zr", 0.7283, 0.5209, 0.5314], ["Tm", 0.5088, 0.0323, 0.3311], ["Zr", 0.8908, 0.3454, 0.8731], ["Tm", 0.2198, 0.7943, 0.4169], ["O", 0.8161, 0.4903, 0.7078], ["O", 0.6034, 0.9135, 0.4657], ["O", 0.9041, 0.4841, 0.4726], ["O", 0.0744, 0.6647, 0.4792], ["Tm", 0.5501, 0.3549, 0.7902], ["O", 0.1845, 0.4437, 0.197], ["O", 0.8803, 0.1422, 0.8574], ["Zr", 0.2886, 0.0489, 0.632], ["Zr", 0.2147, 0.3264, 0.7598], ["O", 0.2338, 0.2421, 0.0797]]}, "run_times": ["r²SCAN and HSE06 on the channel's crystal in our DFT code (8 atoms): 28 s on 16 vCPUs (AMD EPYC).", "melt, quench and vibrations of the glass with PET-MAD, 6 runs (98 atoms): 2,028 to 2,115 s each on 4 vCPUs (AMD EPYC).", "r²SCAN relaxation of the glass in our DFT code, 6 runs (98 atoms): 185 to 569 s each on 16 vCPUs (AMD EPYC, Intel Xeon).", "levels of the glass in our DFT code, once with HSE06 and twice with dielectric-dependent PBE0, 6 runs (98 atoms): 231 to 616 s each on 16 vCPUs (AMD EPYC, Intel Xeon).", "melt and quench of the insulator on the channel with PET-MAD, 10 runs (240 atoms): 1,136 to 1,668 s each on 16 vCPUs (AMD EPYC).", "r²SCAN relaxation of the stack in our DFT code, 10 runs (240 atoms): 244 to 1,246 s each on 16 vCPUs (AMD EPYC, Intel Xeon)."]}